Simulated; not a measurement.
{"material": "amorphous SiO₂/largely crystalline HfO₂ with an oxide layer of 50% Li and 50% Nb", "family": "dipole layers between amorphous silica and largely crystalline hafnia", "design": {"dopant": "Li", "codopant": "Nb", "share": 50}, "added_cations_1e14_per_cm2": {"Li": 3.63, "Nb": 3.63}, "method": "Learned potentials made this structure. NEP89 quenched the two films, and PET-MAD relaxed them, and then, with every mass set to 25 u, melted the middle of the stack at 5000 K, held it at 3200 K for 4.5 ps, cooled it to 1400 K in 9 ps and then to 100 K, and relaxed it. r²SCAN at 500 eV (PAW, Γ point, dipole correction) then relaxed it for up to 12 steps, towards 0.12 eV/Å. Atoms tagged 0 stayed where the potentials put them, and those tagged 2 moved as one body. The undoped stacks' and crystalline oxides' values were calculated beforehand in the DFT code, with the same PAW files. A threshold shift is the vacuum step of a blank, which is the same stack with a layer of HfO₂, less this stack's.", "check_against_measurements": "This method missed its check: for six elements, differences between mean shifts were 0.32 V off, where 0.25 was allowed and predicting no change gives 0.44. That supports a large change's direction, and not its size. The other quantities are unchecked. No measured shift was compared for Li. No measured shift was compared for Nb.", "limits": "There is no silicon channel, gate metal or fixed charge, and the layer was put at the interface by hand. The potentials have no explicit long-range electrostatics. PET-MAD's energies favour large dipoles more than r²SCAN's do, so it probably exaggerates differences between layers. The slab's free faces can set its gap. The melt's height is fixed by an assumed volume for each oxide, which the added thickness mostly repeats.", "note": "This is one small glass. Its step scatters from glass to glass by 0.6 to 1.2 V, depending on the layer, so only the mean of many is a prediction. A state's shares are as the DFT code divides it among the atoms, and another division would give other shares.", "zero_of_the_shifts": "The blank only adds HfO₂ to HfO₂, which should shift nothing, yet its vacuum step lies 0.26 ± 0.05 V from that of the stack with no layer, for an unknown cause. So the zero of these shifts is unsure by about that much, and those from the blank were mostly more negative than the measured ones.", "threshold_shift_of_all_cells_V": {"mean": -0.575, "standard_error": 0.079, "cells": 125, "mean_from_the_stack_with_no_layer": -0.315}, "r2SCAN": {"vacuum_step_hafnia_less_silica_eV": -1.682, "slab_gap_eV": 3.514, "highest_filled_state_shares": {"O": 0.94, "Si": 0.04, "Hf": 0.01, "Li": 0.02, "Nb": 0.0}, "lowest_empty_state_shares": {"O": 0.31, "Si": 0.0, "Hf": 0.08, "Li": 0.0, "Nb": 0.61}, "threshold_shift_V": 0.628, "largest_force_left_eV_per_angstrom": 0.111, "dopants": {"Li": {"effective_coordination_number": 3.2, "oxygen_bond_angstrom": 1.968, "share_of_its_oxygens_on_Si": 0.33, "share_of_its_oxygens_on_Hf": 0.58}, "Nb": {"effective_coordination_number": 5.04, "oxygen_bond_angstrom": 1.939, "share_of_its_oxygens_on_Si": 0.4, "share_of_its_oxygens_on_Hf": 0.45}}, "Si_O_Si_bridges": 41, "oxygens_on_one_Si": 14, "O_O_bonds": 0}, "structure_from_the_learned_potentials": {"cell_angstrom": [10.5, 10.5, 29.0], "elements": "O Si O O O Si Si Si Si O O Si O O Si O O Si O O O Si O O O O O Si Si Si O O O O O Si O Si O Si O O O Si Si O O O Si Si O O Si O Si O O O O O O Si O O Si O O O O O O Si Hf O O Hf O Hf O Hf O O Hf O Hf O O O O O Hf Hf Hf O O Hf O O O Hf O Hf O Hf O O O O Hf Hf Hf Hf O Hf O O O Hf O O O O O Hf O Hf O O O O Hf O O O O Hf O O O O O Hf O O Li O Nb Nb Nb O O O O O O Li Li O O O Li O Nb O", "tags": "00010110100001111010110111100011010001011100000110011110100001100101011122221121112222111111222122112222111122111222211221212211111221112122221111111111111111111111", "positions_angstrom": [[9.705, 2.914, 5.478], [5.353, 4.503, 6.888], [2.316, 9.972, 6.002], [5.881, 4.119, 11.014], [0.91, 6.389, 7.818], [8.159, 5.837, 12.404], [1.401, 10.226, 13.114], [0.956, 6.766, 6.219], [2.874, 7.64, 13.778], [6.154, 0.969, 8.084], [7.594, 1.298, 5.916], [10.492, 2.656, 8.628], [0.578, 3.699, 7.532], [5.639, 10.131, 10.189], [4.147, 3.604, 15.516], [1.793, 6.642, 10.6], [2.384, 10.081, 10.266], [9.18, 1.547, 6.254], [4.033, 1.509, 10.093], [6.654, 5.392, 6.509], [0.734, 4.401, 11.836], [3.232, 0.637, 11.245], [1.204, 1.643, 9.006], [7.952, 0.408, 11.562], [6.577, 5.886, 12.77], [3.019, 4.627, 16.112], [8.659, 4.303, 12.223], [7.882, 5.614, 7.514], [3.874, 9.891, 6.539], [2.011, 6.292, 9.004], [1.856, 6.937, 14.753], [6.209, 6.43, 9.933], [5.508, 2.968, 6.371], [4.267, 0.314, 12.465], [10.183, 0.298, 5.905], [0.75, 9.684, 6.468], [4.953, 0.424, 5.836], [7.636, 7.209, 9.795], [9.308, 1.839, 7.853], [1.947, 4.985, 10.95], [10.245, 10.495, 10.361], [5.609, 3.856, 16.171], [0.666, 5.363, 5.396], [6.073, 1.426, 6.518], [3.725, 6.947, 6.701], [9.153, 5.271, 6.67], [5.13, 4.514, 8.51], [2.045, 4.666, 9.359], [9.891, 3.539, 11.528], [10.303, 4.247, 6.211], [4.221, 5.457, 6.244], [9.844, 3.358, 9.921], [1.073, 0.07, 9.425], [6.715, 6.554, 15.939], [6.253, 4.806, 9.617], [3.804, 10.355, 8.103], [9.874, 2.052, 12.138], [2.442, 7.147, 5.765], [4.506, 8.368, 6.464], [0.769, 9.697, 8.101], [0.193, 8.203, 6.002], [6.892, 9.742, 11.134], [1.924, 0.992, 12.203], [7.91, 7.113, 8.165], [4.909, 0.551, 9.053], [3.841, 6.625, 12.9], [7.689, 4.542, 8.736], [6.444, 9.133, 12.577], [3.37, 6.848, 8.298], [10.247, 10.149, 12.934], [8.56, 6.516, 10.962], [9.557, 0.536, 11.71], [1.02, 6.618, 23.166], [1.011, 2.616, 21.598], [1.019, 5.141, 21.782], [4.517, 1.364, 23.178], [9.924, 1.333, 19.334], [2.918, 10.456, 18.479], [2.769, 5.467, 23.598], [1.078, 2.551, 19.445], [6.301, 3.274, 19.986], [0.924, 4.071, 18.013], [6.267, 4.027, 22.072], [6.269, 0.216, 23.604], [1.016, 1.361, 23.178], [8.015, 10.394, 21.784], [4.747, 1.105, 18.296], [2.725, 1.297, 19.943], [2.813, 9.072, 19.948], [9.81, 5.404, 16.152], [5.233, 9.897, 13.908], [4.408, 2.641, 19.542], [8.018, 6.617, 23.168], [4.514, 7.865, 21.59], [1.017, 10.396, 21.776], [6.191, 5.267, 17.503], [2.766, 2.658, 23.552], [8.013, 2.617, 21.592], [4.432, 6.522, 17.581], [9.621, 10.348, 18.021], [6.27, 7.907, 23.546], [8.017, 1.366, 23.176], [4.518, 10.392, 21.789], [2.767, 4.026, 22.076], [9.814, 3.824, 19.91], [4.451, 9.112, 17.847], [7.637, 1.149, 18.192], [8.063, 4.183, 18.078], [6.267, 9.279, 22.074], [9.766, 9.282, 22.062], [6.214, 10.297, 17.637], [2.777, 5.216, 18.088], [7.923, 9.157, 17.869], [4.518, 6.612, 23.173], [2.761, 7.91, 23.543], [9.76, 2.662, 23.554], [8.013, 7.867, 21.583], [1.05, 7.812, 19.432], [2.814, 6.618, 19.606], [9.768, 5.472, 23.596], [4.517, 5.141, 21.783], [3.416, 2.13, 15.53], [9.768, 7.912, 23.533], [4.6, 7.661, 19.365], [4.514, 2.613, 21.593], [2.766, 9.278, 22.068], [2.677, 3.863, 19.904], [4.548, 4.215, 18.377], [9.844, 6.467, 19.726], [6.25, 9.035, 19.868], [7.971, 7.773, 19.421], [9.769, 0.218, 23.594], [6.268, 5.466, 23.596], [9.727, 9.029, 19.835], [8.446, 6.64, 17.749], [8.129, 2.641, 19.416], [2.763, 0.215, 23.597], [1.094, 9.408, 18.036], [8.017, 5.144, 21.781], [1.02, 7.866, 21.579], [6.264, 2.658, 23.547], [9.766, 4.029, 22.077], [6.319, 6.479, 19.322], [0.785, 3.117, 14.989], [4.809, 7.628, 16.147], [2.138, 8.81, 12.857], [8.632, 6.773, 15.62], [4.865, 5.051, 12.495], [1.432, 1.704, 15.751], [10.175, 0.764, 16.353], [1.005, 6.574, 17.8], [1.6, 0.084, 14.676], [3.303, 4.455, 11.582], [4.52, 3.951, 13.921], [4.066, 8.492, 14.599], [1.281, 5.09, 15.154], [0.923, 7.691, 16.181], [9.553, 8.341, 15.796], [1.823, 1.582, 17.689], [6.082, 10.337, 15.665], [9.855, 9.998, 14.934], [8.833, 6.524, 13.71], [9.825, 5.256, 18.24], [7.71, 8.749, 10.174]]}, "structure_after_r2SCAN": {"cell_angstrom": [10.5, 10.5, 29.0], "elements": "O Si O O O Si Si Si Si O O Si O O Si O O Si O O O Si O O O O O Si Si Si O O O O O Si O Si O Si O O O Si Si O O O Si Si O O Si O Si O O O O O O Si O O Si O O O O O O Si Hf O O Hf O Hf O Hf O O Hf O Hf O O O O O Hf Hf Hf O O Hf O O O Hf O Hf O Hf O O O O Hf Hf Hf Hf O Hf O O O Hf O O O O O Hf O Hf O O O O Hf O O O O Hf O O O O O Hf O O Li O Nb Nb Nb O O O O O O Li Li O O O Li O Nb O", "tags": "00010110100001111010110111100011010001011100000110011110100001100101011122221121112222111111222122112222111122111222211221212211111221112122221111111111111111111111", "positions_angstrom": [[9.705, 2.914, 5.478], [5.353, 4.503, 6.888], [2.316, 9.972, 6.002], [5.956, 4.126, 11.014], [0.91, 6.389, 7.818], [8.333, 5.894, 12.354], [1.523, 10.3, 13.079], [0.956, 6.766, 6.219], [3.118, 7.796, 13.736], [6.154, 0.969, 8.084], [7.594, 1.298, 5.916], [10.492, 2.656, 8.628], [0.578, 3.699, 7.532], [5.65, 10.155, 10.198], [4.505, 3.693, 15.452], [1.769, 6.663, 10.586], [2.442, 10.118, 10.254], [9.18, 1.547, 6.254], [4.062, 1.57, 10.041], [6.654, 5.392, 6.509], [0.834, 4.348, 11.823], [3.279, 0.713, 11.208], [1.204, 1.643, 9.006], [8.018, 0.412, 11.55], [6.764, 6.002, 12.729], [3.391, 4.707, 16.069], [8.766, 4.338, 12.227], [7.882, 5.614, 7.514], [3.874, 9.891, 6.539], [2.011, 6.292, 9.004], [2.157, 7.044, 14.73], [6.227, 6.426, 9.951], [5.508, 2.968, 6.371], [4.333, 0.468, 12.428], [10.183, 0.298, 5.905], [0.75, 9.684, 6.468], [4.953, 0.424, 5.836], [7.657, 7.211, 9.787], [9.308, 1.839, 7.853], [2.009, 5.028, 10.962], [10.299, 10.466, 10.374], [5.971, 3.958, 16.103], [0.666, 5.363, 5.396], [6.073, 1.426, 6.518], [3.725, 6.947, 6.701], [9.153, 5.271, 6.67], [5.13, 4.514, 8.51], [2.11, 4.674, 9.376], [9.964, 3.538, 11.522], [10.303, 4.247, 6.211], [4.221, 5.457, 6.244], [9.863, 3.371, 9.918], [1.11, 0.07, 9.42], [7.116, 6.694, 15.85], [6.27, 4.803, 9.602], [3.804, 10.355, 8.103], [9.915, 2.056, 12.135], [2.442, 7.147, 5.765], [4.506, 8.368, 6.464], [0.769, 9.697, 8.101], [0.193, 8.203, 6.002], [6.916, 9.776, 11.133], [1.97, 1.079, 12.146], [7.91, 7.113, 8.165], [4.909, 0.551, 9.053], [4.109, 6.833, 12.855], [7.689, 4.542, 8.736], [6.46, 9.234, 12.597], [3.37, 6.848, 8.298], [10.366, 10.196, 12.95], [8.661, 6.511, 10.87], [9.623, 0.533, 11.715], [1.457, 6.842, 23.046], [1.449, 2.84, 21.478], [1.457, 5.365, 21.662], [4.955, 1.588, 23.059], [10.337, 1.583, 19.273], [3.34, 10.678, 18.368], [3.207, 5.691, 23.479], [1.502, 2.774, 19.329], [6.728, 3.508, 19.865], [1.33, 4.283, 17.907], [6.705, 4.251, 21.952], [6.707, 0.44, 23.485], [1.454, 1.585, 23.058], [8.453, 10.618, 21.664], [5.176, 1.317, 18.204], [3.152, 1.521, 19.826], [3.245, 9.301, 19.832], [10.221, 5.568, 16.058], [5.362, 10.163, 13.902], [4.837, 2.856, 19.432], [8.456, 6.841, 23.049], [4.952, 8.089, 21.471], [1.455, 10.62, 21.657], [6.569, 5.429, 17.386], [3.204, 2.882, 23.433], [8.45, 2.841, 21.473], [4.83, 6.719, 17.453], [10.011, 10.597, 17.98], [6.708, 8.131, 23.426], [8.454, 1.59, 23.057], [4.956, 10.616, 21.67], [3.205, 4.25, 21.957], [10.23, 4.07, 19.79], [4.868, 9.32, 17.74], [8.061, 1.356, 18.119], [8.478, 4.407, 17.961], [6.705, 9.503, 21.954], [10.204, 9.506, 21.943], [6.622, 10.498, 17.549], [3.176, 5.43, 17.991], [8.354, 9.38, 17.75], [4.956, 6.836, 23.054], [3.199, 8.134, 23.424], [10.198, 2.886, 23.435], [8.451, 8.091, 21.464], [1.478, 8.038, 19.314], [3.238, 6.848, 19.5], [10.206, 5.696, 23.476], [4.954, 5.365, 21.663], [3.805, 2.194, 15.418], [10.206, 8.136, 23.414], [5.02, 7.872, 19.237], [4.952, 2.837, 21.474], [3.204, 9.502, 21.949], [3.093, 4.083, 19.79], [4.954, 4.446, 18.306], [10.275, 6.696, 19.632], [6.677, 9.261, 19.743], [8.396, 7.994, 19.294], [10.206, 0.442, 23.474], [6.706, 5.69, 23.477], [10.149, 9.261, 19.729], [8.906, 6.888, 17.634], [8.549, 2.877, 19.303], [3.201, 0.439, 23.478], [1.504, 9.625, 17.93], [8.455, 5.368, 21.661], [1.458, 8.09, 21.46], [6.702, 2.882, 23.428], [10.203, 4.253, 21.958], [6.749, 6.708, 19.173], [1.16, 3.258, 14.877], [5.224, 7.801, 16.003], [2.287, 8.901, 12.814], [9.027, 6.912, 15.494], [5.041, 5.198, 12.437], [1.771, 1.844, 15.65], [10.517, 0.989, 16.292], [1.421, 6.79, 17.704], [1.836, 0.197, 14.614], [3.389, 4.657, 11.639], [4.813, 4.086, 13.867], [4.252, 8.719, 14.575], [1.606, 5.221, 15.118], [1.28, 7.942, 16.099], [9.908, 8.493, 15.611], [2.202, 1.782, 17.585], [6.404, 10.515, 15.588], [10.014, 10.228, 14.912], [9.1, 6.608, 13.588], [10.239, 5.479, 18.14], [7.7, 8.742, 10.197]]}, "run_times": ["melt and quench of 2 cells with the learned potential PET-MAD, 64 runs (164 atoms): 2,127 to 5,883 s each on 4 vCPUs (AMD EPYC, Intel Xeon).", "r²SCAN relaxation, 125 runs (164 atoms): 100 to 627 s each on 16 vCPUs (AMD EPYC, Intel Xeon).", "HSE06 single point, 4 runs (164 atoms): 667 to 823 s each on 16 vCPUs (AMD EPYC, Intel Xeon)."]}